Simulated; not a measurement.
{"formula": "Al4Sb3As", "space_group": "P-43m", "property": "point defect", "of": {"defect": "O on As's site"}, "method": {"name": "HSE06 supercell at one k-point, with the atoms relaxed from where r²SCAN+rVV10 left them after a search in PBEsol, and corrected for its size, with r²SCAN+rVV10's changes of energy in a larger supercell of 96 atoms", "program": "VASP 6.6.1, with our DFT code for the band gap and the permittivities, and pydefect 0.10.1 for the correction", "known_error": "Twenty donors' levels were 0.13 eV from measured ones on average, but the eight deeper than 0.1 eV were 0.3 off and the worst 1.2; those tests had no larger supercell and no relaxation in the hybrid."}, "notes": ["Charges from +1 to −1 were calculated, in a supercell of 48 atoms whose images lie 10.5 Å apart. There, at one mean-value k-point, away from Γ, VASP relaxed nine defect structures with PBEsol, and then, with r²SCAN+rVV10, the best at each charge that the defect held. A relaxation stops, often at its first step in the second functional, once it is predicted to gain under 4 meV more in the first or 8 meV in the second, and that gain is counted. One that runs out of steps may have up to 50 meV left. The size correction (after Kumagai and Oba) uses a static permittivity of 11.3.", "Only the nearest neighbours are listed, so longer bonds may be left out.", "The remaining notes are on the crystal's structure and ground state.", "Without spin–orbit coupling, a narrow gap in r²SCAN+rVV10 of a compound of Sb, Te, Hg or Tl can be too wide as well as too narrow.", "With spin–orbit coupling a gap in r²SCAN+rVV10 is usually too narrow, so it needn't be nearer the real one than the gap without."], "values": {"host_band_gap_eV": 1.44, "stable_charges": [1, -1], "further_charges_may_be_stable": true, "transition_levels": [{"charges": "+1/-1", "above_valence_band_eV": 0.89, "below_conduction_band_eV": 0.55}]}, "structure": {"cell": {"a": 6.035}, "sites": [["Al", "4e", 0.2402, 0.2402, 0.2402], ["Sb", "3c", 0, 0.5, 0.5], ["As", "1a", 0, 0, 0]], "relaxed_in": "r²SCAN+rVV10", "starting_structure": "an ordered model of a disordered alloy, made by putting other elements into a structure from the Materials Project or the Crystallography Open Database and relaxing it with the learned potential PET-OMat"}, "ground_state": {"method": "r²SCAN+rVV10", "program": "our DFT code", "energy_above_hull_meV_per_atom": 25, "magnetic_order": "none"}, "notes_on_the_results": {"notes": ["VASP then relaxed the perfect cell and three of the defect's structures in HSE06, on the same lattice but without dispersion forces. The perfect cell's atoms moved by up to 0.01 Å, which gained 0.01 eV, and the defect's structures were given the same moves beforehand. The valence-band top is the perfect cell's highest level, moved by r²SCAN's step from its k-point to the true top. The gap of 1.44 eV is HSE06's by our DFT code on r²SCAN's structure, plus the 0.02 eV by which relaxing widened it at the cell's k-point. These values leave out spin–orbit coupling, which narrows the ground state's gap by 0.18 eV.", "With r²SCAN+rVV10, VASP also relaxed the states that are stable or nearly so in a larger supercell, of 96 atoms whose images lie 14.8 Å apart, and corrected them likewise. That changed their energies by −0.03 eV at +1, −0.04 eV at 0 and −0.08 eV at −1. HSE06 wasn't run in that cell, and its energies at those charges are given the same changes.", "As the Fermi level rises through the gap, the defect's charge goes from +1 to −1. (+1/−1) lies 0.89 eV above the valence-band top and 0.55 eV below the conduction-band bottom. It takes more than one electron at once, but there the charge 0 lies 0.09 eV higher, so near that a negative U isn't shown.", "Counting from the valence-band top, the study from r²SCAN+rVV10's energies, in HSE06's gap of 1.42 eV on r²SCAN's structure, has (+1/−1) at 0.74 eV.", "At a charge of +1, it has 3 Al at 1.93 Å, where As had 4 Al at 2.52 Å, and lies 0.7 Å off the site, and one Al atom has moved 0.9 Å away from the defect's site. At a charge of −1, it has 3 Al at 1.86 to 1.99 Å, where As had 4 Al at 2.52 Å, and lies 0.9 Å off the site, and one Al atom has moved 1.1 Å towards the defect's site.", "The defect's own relaxation in HSE06 gained 0.01 eV at +1, 0.01 eV at 0 and 0.01 eV at −1.", "The following capture's numbers are only for information, and aren't settled, since one of its two states isn't counted as stable. At a charge of −1 the defect can capture a hole from the valence-band top, which frees 0.80 eV. The atoms then move, by 9.0 amu^½ Å in mass-weighted distance, and give 0.69 eV to phonons, so the emission peaks at 0.11 eV. By the forces that set off that motion, the phonons' mean energy is 16 meV, and so the Huang–Rhys factor is 44. That makes the band 0.24 eV wide at half its height in the cold, and 0.45 eV at 300 K. The two states' parabolas cross 0.00 eV up, which is the classical barrier to capture without light. Any error in HSE06's gap passes into these energies. This capture is at the level (0/−1), 0.80 eV above the valence-band top and 0.64 eV below the conduction-band bottom. That isn't among the levels above, since the state at a charge of 0 misses being stable by 0.09 eV where it comes nearest. In that state, with one unpaired electron and 39% of the atoms' spin on one Al, it has 3 Al at 1.92 Å, where As had 4 Al at 2.52 Å, and lies 0.7 Å off the site."]}, "run_times": {"this_property": ["Our DFT code, r²SCAN single point, 2 runs (8 atoms): 6 s (54 k-points) and 7 s (256 k-points) on 4 vCPUs (AMD EPYC).", "Our DFT code, r²SCAN single point with band energies, 3 runs (8 atoms): from 5 s (54 k-points, bands at 4 k-points) to 6 s (5×5×5 k-mesh, bands at 4 k-points) on 4 vCPUs (AMD EPYC), summing to 17 s.", "Our DFT code, HSE06 single point with band energies (8 atoms, 5×5×5 k-mesh, bands at 1 k-point): 32 s on 16 vCPUs (AMD EPYC).", "Our DFT code, r²SCAN DFPT Γ-point phonons, permittivity and Born charges with their ground state (8 atoms, 5×5×5 k-mesh, 5×5×5 k-mesh for the density and further k-points of its own for the field's response): 25 s on 16 vCPUs (AMD EPYC).", "pydefect, finite-size charge corrections, 13 runs: 2 s each on 4 vCPUs, summing to 26 s.", "Its runs, timed or not, include those on the perfect crystal, and the semilocal search for the defect's structures."]}}